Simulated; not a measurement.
{"formula": "BaPuO2", "space_group": "R-3m", "property": "orbital make-up of the electronic states", "method": {"name": "r²SCAN+U (U = 1 eV on Pu), with Löwdin's projections of the states", "program": "dft", "known_error": "We haven't tested it with a U on an f shell, and without a U another choice of orbitals often changes a share by 10 to 60% of itself, and typically moves a centre by 0.1 eV, or by 0.3 for an early metal's d and 0.7 for a metal's p."}, "notes": ["The DFT code projects the states on free atoms' orbitals, made orthogonal by Löwdin's method, and our own script averages over energy, so counts and shares are approximate.", "A shell's centre is the mean energy of the middle 80% of its filled states, over all its element's atoms, and its marks are the means around their 10% and 90% points. Its count includes its share of the bonds, so a formally empty shell has one too.", "What a shell has below the lowest energy that is counted, as in the 2s bands of N, O and F, is left out, so its count can be short.", "Energies are from the Fermi level, and states are counted down to −12 eV, or −17 for Ba 5p. A shell may have gaps between its marks, so its centre is a mean and needn't be a level. Weight in a distant band can pull a mark far out, and the centre too.", "The U lowers the filled states of the shell that it acts on and raises the empty ones, so these figures depend on its size.", "In reality the 5f states of Pu are much changed by spin–orbit coupling and by correlation, which are left out, so their figures are only a rough guide.", "Densities of states are of both spins, and are converged to about 5%, except beside narrow peaks and in dips. Those at the Fermi level are averaged over about 0.1 eV, so beside a steep edge they take in its tail.", "The rest of the states lies in shells that aren't named, such as most elements' outer s, or in no orbital, as between the atoms. Most metals' empty p shells aren't projected on, so their neighbours' counts and shares take in part of that weight.", "The empty d shell of Ba is projected on for the shares, and not for the counts.", "The d shells of Ba and Pu are wide enough to take in part of the neighbours' states, so their weight in the filled states and at the Fermi level can be too high.", "These states are calculated without spin–orbit coupling, which would split Ba 5p.", "The remaining notes are on the crystal's structure and ground state.", "The ground state's moments on plutonium are the spins alone, without the orbital moments that spin–orbit coupling brings. The real moments on plutonium, and their order, may be quite different, and in many such metals they vanish.", "r²SCAN+U can choose the wrong magnetic order, or give one to a crystal that really has none."], "caution": "The crystal's structure or ground state is in some doubt; see the notes after the results.", "values": {"filled_shells": {"Ba 5p": {"electrons_per_atom": 5.8, "centre_eV": -14.24, "lower_mark_eV": -14.9, "upper_mark_eV": -13.4}, "Pu 6d": {"electrons_per_atom": 1.4, "centre_eV": -4.46, "lower_mark_eV": -6.2, "upper_mark_eV": -0.4}, "Pu 5f": {"electrons_per_atom": 5.3, "centre_eV": -1.86, "lower_mark_eV": -3.7, "upper_mark_eV": -1.4}, "O 2p": {"electrons_per_atom": 4.9, "centre_eV": -5.13, "lower_mark_eV": -6.1, "upper_mark_eV": -4.3}}, "states_at_the_fermi_level_per_eV_per_atom": 0.32, "mean_states_per_eV_per_atom_in_ranges_from_the_fermi_level": {"−1.5 to 0 eV": 0.39, "−0.3 to 0 eV": 0.34, "0 to 0.3 eV": 0.34, "0 to 1.5 eV": 0.63}, "shares_at_the_fermi_level_percent": {"Ba 5d": 52, "Pu 5f": 24, "Pu 6d": 16, "O 2p": 3, "the rest": 5}, "states_at_the_fermi_level_per_eV_per_atom_of_its_element": {"Ba 5d": 0.66, "Pu 6d": 0.21, "Pu 5f": 0.31, "O 2p": 0.021}}, "structure": {"cell": {"a": 3.671, "c": 18.54}, "sites": [["Ba", "3a", 0, 0, 0], ["Pu", "3b", 0, 0, 0.5], ["O", "6c", 0, 0, 0.2311]], "relaxed_in": "r²SCAN+U (U = 1 eV on Pu)", "starting_structure": "a calculated one from the Alexandria database"}, "ground_state": {"method": "r²SCAN+U", "program": "dft", "energy_above_hull_meV_per_atom": 57, "magnetic_order": "antiferromagnetic"}, "notes_on_the_results": {"notes": ["Within 1.5 eV of the Fermi level the density of states, per eV and atom and averaged over about 0.1 eV, is highest (1.66) at −1.45 eV. It stays above half of that from −1.73 to −1.32 eV, which reaches beyond those 1.5 eV. Within 1.5 eV of the Fermi level it is lowest (0.080) at −1.10 eV.", "The remaining notes are on the crystal's structure and ground state.", "An order of the f orbitals strains the crystal by up to 0.5%, which is averaged out in the structure that is given.", "The electrons with a U may settle in several states, and this is the lowest that a search found in this cell.", "The crystal comes out as a metal with its U, which suits insulators: a U favours moments, and an order of charges or orbitals that would open a gap can be missed."]}, "run_times": {"this_property": ["r²SCAN+U single point with density of states, 2 runs (8 atoms, 360 k-points, 2,178-point k-mesh for the density of states, spin-polarised): 40 to 84 s each on 16 vCPUs.", "Of these, the runs added for the analysis of the shells (methods run: r²SCAN+U) used 11 vCPU-minutes.", "Of these, the runs added for the analysis of the Fermi level (methods run: r²SCAN+U) used 22 vCPU-minutes.", "A calculation may also rest on runs that weren't added for it."]}}